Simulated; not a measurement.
{"formula": "C14H13NO4", "space_group": "Pc", "property": "relaxed structure and formation energy", "method": {"name": "r²SCAN+rVV10", "program": "dft", "known_error": "On molecular and organic crystals with hydrogen in our tests, none with a Hubbard U, it put 14 formation energies 0.1 eV per atom below their measured enthalpies, and made volumes 5% too small, on average. Its competing phases and elements may have used any of our builds. Put on one zero, their energies agreed within 0.13 meV per atom in nine of ten, but about one magnetic run in fifty ended in another state."}, "notes": ["The hull is built from a list of measured and predicted phases of these elements, in the same method. Most of those were relaxed by a learned potential and then loosely by DFT, which in a few left the potential's cell as it was.", "The formation energy leaves out zero-point energy, which matters with so much hydrogen.", "The cohesive energy is relative to free atoms, and not to free molecules.", "An organic compound can lie far above the hull and still keep, since its bonds change only over high barriers.", "The groups are judged by their atoms' distances, and leave out bonds to metals.", "A label such as C1 counts that element's sites, in the structure's order.", "The formation energy is relative to graphite, H₂ molecules, O₂ molecules and N₂ molecules.", "Our list of phases has no other structure of this formula, so none was compared.", "In a crystal of molecules, the gap in r²SCAN+rVV10 was typically 35 to 45% narrower than by G₀W₀ in our tests."], "structure": {"cell": {"a": 6.369, "b": 12.889, "c": 7.19, "beta": 100.13}, "sites": [["C", "2a", 0, 0.0214, 0], ["C", "2a", 0.0277, 0.1622, 0.5077], ["C", "2a", 0.066, 0.3051, 0.0314], ["C", "2a", 0.2119, 0.0289, 0.0886], ["C", "2a", 0.2269, 0.3577, 0.9769], ["C", "2a", 0.2395, 0.1542, 0.5984], ["C", "2a", 0.2452, 0.4707, 0.9793], ["C", "2a", 0.2699, 0.1395, 0.1144], ["C", "2a", 0.3359, 0.0577, 0.6398], ["C", "2a", 0.48, 0.3933, 0.4184], ["C", "2a", 0.6317, 0.3611, 0.5942], ["C", "2a", 0.8779, 0.3505, 0.0997], ["C", "2a", 0.9033, 0.0739, 0.4568], ["C", "2a", 0.9147, 0.1276, 0.964], ["H", "2a", 0.3309, 0.2241, 0.6369], ["H", "2a", 0.3576, 0.3156, 0.9343], ["H", "2a", 0.3315, 0.3495, 0.3993], ["H", "2a", 0.5003, 0.0524, 0.7105], ["H", "2a", 0.5506, 0.3848, 0.292], ["H", "2a", 0.5616, 0.376, 0.7194], ["H", "2a", 0.6643, 0.2781, 0.589], ["H", "2a", 0.7385, 0.0808, 0.3865], ["H", "2a", 0.7828, 0.4029, 0.6078], ["H", "2a", 0.7643, 0.2907, 0.1216], ["H", "2a", 0.7982, 0.408, 0.0009], ["H", "2a", 0.9326, 0.3916, 0.2329], ["H", "2a", 0.9596, 0.2387, 0.4775], ["O", "2a", 0.1182, 0.4671, 0.5224], ["O", "2a", 0.4308, 0.4975, 0.9265], ["O", "2a", 0.4375, 0.177, 0.1891], ["O", "2a", 0.7398, 0.1548, 0.8851], ["N", "2a", 0.0832, 0.1956, 0.0365]], "relaxed_in": "r²SCAN+rVV10", "before_relaxation": {"source": "a measured one from the Crystallography Open Database", "space_group": "Pc", "cell": {"a": 6.37, "b": 13.096, "c": 7.435, "beta": 100.46}, "sites": [["C", "2a", 0, 0.0237, 0], ["C", "2a", 0.0243, 0.1571, 0.5092], ["C", "2a", 0.0673, 0.3042, 0.0338], ["C", "2a", 0.2104, 0.0306, 0.091], ["C", "2a", 0.2249, 0.356, 0.9787], ["C", "2a", 0.2345, 0.1496, 0.6011], ["C", "2a", 0.2433, 0.4686, 0.9822], ["C", "2a", 0.2695, 0.1402, 0.1176], ["C", "2a", 0.3325, 0.0551, 0.6436], ["C", "2a", 0.4779, 0.3965, 0.4253], ["C", "2a", 0.6291, 0.3664, 0.5969], ["C", "2a", 0.88, 0.3476, 0.1044], ["C", "2a", 0.9016, 0.0697, 0.4556], ["C", "2a", 0.9165, 0.1291, 0.9625], ["H", "2a", 0.319, 0.2098, 0.6384], ["H", "2a", 0.331, 0.323, 0.9364], ["H", "2a", 0.349, 0.3579, 0.4114], ["H", "2a", 0.47, 0.0534, 0.7014], ["H", "2a", 0.546, 0.3906, 0.3224], ["H", "2a", 0.561, 0.3813, 0.7034], ["H", "2a", 0.657, 0.2904, 0.5964], ["H", "2a", 0.748, 0.075, 0.3974], ["H", "2a", 0.754, 0.3974, 0.5974], ["H", "2a", 0.782, 0.2988, 0.1254], ["H", "2a", 0.815, 0.4, 0.0184], ["H", "2a", 0.931, 0.3828, 0.2184], ["H", "2a", 0.964, 0.2238, 0.4834], ["O", "2a", 0.1167, 0.4713, 0.5245], ["O", "2a", 0.4276, 0.4954, 0.9312], ["O", "2a", 0.4359, 0.1768, 0.193], ["O", "2a", 0.7432, 0.1562, 0.8822], ["N", "2a", 0.0849, 0.1955, 0.037]]}}, "values": {"formation_energy_eV_per_atom": -0.265, "energy_above_hull_meV_per_atom": 203, "cohesive_energy_eV_per_atom": 5.09, "band_gap_eV": 2.8, "gap_is_direct": false, "least_direct_gap_eV": 2.88, "density_g_per_cm3": 1.48, "volume_Å3_per_atom": 9.08, "magnetic_order": "none", "covalent_groups_of_non_metals_per_formula_unit": {"C14H13NO4": 1}, "dimensions_of_bonding": 0, "is_polar": true, "nearest_neighbours_Å": {"C–H": 1.08, "C–O": 1.21, "C–C": 1.34, "C–N": 1.41}, "neighbours": {"C1 and C4": "3 C at 1.38 to 1.48 Å", "C2, C5, C6, C9 and C13": "1 H at 1.08 to 1.09 Å and 2 C at 1.34 to 1.46 Å (C–C–C 117 to 124°)", "C3": "2 C at 1.34 and 1.49 Å and 1 N at 1.41 Å", "C7": "2 O at 1.22 and 1.35 Å and 1 C at 1.46 Å", "C8 and C14": "1 O at 1.21 Å, 1 N at 1.41 to 1.42 Å and 1 C at 1.48 Å", "C10": "2 H at 1.09 Å (109° apart), 1 O at 1.45 Å and 1 C at 1.51 Å (O–C–C 110°)", "C11 and C12": "3 H at 1.09 to 1.10 Å and 1 C at 1.49 to 1.51 Å", "H1, H2, H3, H4, H5, H6, H7, H8, H9, H10, H11, H12 and H13": "1 C at 1.08 to 1.10 Å", "O1, O3 and O4": "1 C at 1.21 to 1.22 Å", "O2": "2 C at 1.35 and 1.45 Å (118° apart)", "N": "3 C (2 at 1.41 and 1 at 1.42 Å)"}, "lowest_mixture_of_other_formulas": [{"formula": "C", "share_of_atoms": 0.422}, {"formula": "H2O", "space_group": "R-3", "share_of_atoms": 0.281, "formation_energy_eV_per_atom": -1.067, "structure_is_from": "the Materials Project"}, {"formula": "NH3·H2O", "space_group": "Pbca", "share_of_atoms": 0.219, "formation_energy_eV_per_atom": -0.675}, {"formula": "CH4", "space_group": "I-43m", "share_of_atoms": 0.078, "formation_energy_eV_per_atom": -0.258, "structure_is_from": "the Materials Project"}], "energy_above_that_mixture_meV_per_atom": 203}, "measured": ["Measured at 100 K: a = 6.370 Å, b = 13.096 Å, c = 7.435 Å and β = 100.46° (Chen et al., Organic letters, 2008; COD 1504739). The relaxed volume is 4.7% smaller. In the measured cell, the relaxed fractional coordinates put every atom but H within 0.07 Å of its measured place, and every H within 0.23 Å. A measured place of H is often rough, above all where it was found with X-rays, which hardly see H and put it too near the atom that it is bonded to."], "notes_on_the_results": {"notes": ["DFT reaches this structure both by itself and after a learned potential has taken the relaxation's first steps. No distortion of lower symmetry was looked for, except any that an order of spins or orbitals brings, so the crystal may be unstable against one.", "The strongest bonds, judged by their lengths, form separate C₁₄H₁₃O₄N groups, and the shortest contact between those is H–H at 2.23 Å. Between atoms other than H it is C–O at 3.11 Å.", "No moments survive from a start with parallel spins.", "The band gap is indirect, from the zone-boundary point k = (0.5, 0, 0) to a point near k = (0.19, 0.04, −0.48). The least direct gap lies at the zone-boundary point k = (0.5, 0, 0). Here k is in the reciprocal axes of the conventional cell."]}, "run_times": {"relaxation_and_ground_state": ["The learned potential PET-MAD, first guess at the structure, which DFT may not use (64 atoms): 48 s on 4 vCPUs (AMD EPYC).", "r²SCAN+rVV10 single point, 2 runs (64 atoms, spin-polarised): 16 s (20 k-points) and 21 s (18 k-points) on 16 vCPUs (AMD EPYC).", "r²SCAN+rVV10 relaxation, 5 runs (64 atoms): from 16 s (12 k-points, 7 steps) to 46 s (20 k-points, 14 steps) on 16 vCPUs, summing to 2.8 min.", "r²SCAN+rVV10 single point with band energies, 2 runs (64 atoms, 18 k-points): 25 s (bands at 28 k-points) and 44 s (bands at 76 k-points) on 16 vCPUs (AMD EPYC).", "Together these used 75 vCPU-minutes."]}}